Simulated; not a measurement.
{"material": "amorphous SiO₂/largely crystalline HfO₂ with an oxide layer of 50% Nb and 50% Y", "family": "dipole layers between amorphous silica and largely crystalline hafnia", "design": {"dopant": "Nb", "codopant": "Y", "share": 50}, "added_cations_1e14_per_cm2": {"Nb": 3.63, "Y": 3.63}, "method": "Learned potentials made this structure. NEP89 quenched the two films, and PET-MAD relaxed them, and then, with every mass set to 25 u, melted the middle of the stack at 5000 K, held it at 3200 K for 4.5 ps, cooled it to 1400 K in 9 ps and then to 100 K, and relaxed it. r²SCAN at 500 eV (PAW, Γ point, dipole correction) then relaxed it for up to 12 steps, towards 0.12 eV/Å. Atoms tagged 0 stayed where the potentials put them, and those tagged 2 moved as one body. The undoped stacks' and crystalline oxides' values were calculated beforehand in the DFT code, with the same PAW files. A threshold shift is the vacuum step of a blank, which is the same stack with a layer of HfO₂, less this stack's.", "check_against_measurements": "This method missed its check: for six elements, differences between mean shifts were 0.32 V off, where 0.25 was allowed and predicting no change gives 0.44. That supports a large change's direction, and not its size. The other quantities are unchecked. No measured shift was compared for Nb. Measured with Y alone, in other stacks: −0.14 V for 0.1 nm of its oxide, and −0.22 V for 0.7 nm (Zheng et al., IEEE Transactions on Electron Devices, 2022).", "limits": "There is no silicon channel, gate metal or fixed charge, and the layer was put at the interface by hand. The potentials have no explicit long-range electrostatics. PET-MAD's energies favour large dipoles more than r²SCAN's do, so it probably exaggerates differences between layers. The slab's free faces can set its gap. The melt's height is fixed by an assumed volume for each oxide, which the added thickness mostly repeats.", "note": "This is one small glass. Its step scatters from glass to glass by 0.6 to 1.2 V, depending on the layer, so only the mean of many is a prediction. A state's shares are as the DFT code divides it among the atoms, and another division would give other shares.", "zero_of_the_shifts": "The blank only adds HfO₂ to HfO₂, which should shift nothing, yet its vacuum step lies 0.26 ± 0.05 V from that of the stack with no layer, for an unknown cause. So the zero of these shifts is unsure by about that much, and those from the blank were mostly more negative than the measured ones. This layer's mean shift is negative from the blank and positive from the stack with no layer, so the calculation doesn't show which way it moves a threshold.", "threshold_shift_of_all_cells_V": {"mean": -0.158, "standard_error": 0.061, "cells": 126, "mean_from_the_stack_with_no_layer": 0.104}, "r2SCAN": {"vacuum_step_hafnia_less_silica_eV": -1.33, "slab_gap_eV": 3.579, "highest_filled_state_shares": {"Si": 0.0, "O": 0.96, "Hf": 0.04, "Nb": 0.0, "Y": 0.0}, "lowest_empty_state_shares": {"Si": 0.01, "O": 0.33, "Hf": 0.02, "Nb": 0.64, "Y": 0.01}, "threshold_shift_V": -0.27, "largest_force_left_eV_per_angstrom": 0.074, "dopants": {"Nb": {"effective_coordination_number": 5.19, "oxygen_bond_angstrom": 1.967, "share_of_its_oxygens_on_Si": 0.18, "share_of_its_oxygens_on_Hf": 0.53}, "Y": {"effective_coordination_number": 4.98, "oxygen_bond_angstrom": 2.257, "share_of_its_oxygens_on_Si": 0.17, "share_of_its_oxygens_on_Hf": 0.61}}, "Si_O_Si_bridges": 44, "oxygens_on_one_Si": 8, "O_O_bonds": 0}, "structure_from_the_learned_potentials": {"cell_angstrom": [10.5, 10.5, 29.0], "elements": "Si Si Si Si O Si O O O O O O O O Si O Si O O O O Si Si O Si O Si Si O Si O Si O O Si O O Si Si O Si O O O Si O Si O O O O O O O O Si O O O Si O O O O O O Si O O O Si O O O O Hf Hf Hf O O Hf O Hf O Hf O O Hf O O Hf Hf O O Hf Hf O O Hf Hf O O O O Hf O O Hf O Hf O O Hf O O O O O O O Hf O O O O Hf Hf O O O O O Hf Hf O O O O O O O O Hf Hf Nb O O Nb O O O O O O Y O O Nb Y Y Y Nb O O O O O O", "tags": "101101010100101010011001100100000010100100011100110111110010110101011110122222222111122111122121111111221112212121212212111211212211122212122222111111111111111111111111", "positions_angstrom": [[6.252, 0.285, 11.1], [0.029, 0.477, 6.07], [4.629, 10.084, 13.244], [1.831, 0.595, 9.704], [0.359, 4.674, 5.431], [7.098, 3.013, 10.768], [9.82, 3.483, 7.453], [7.076, 9.558, 11.77], [0.684, 6.24, 7.64], [7.853, 7.248, 11.05], [0.181, 1.954, 5.418], [3.672, 9.9, 7.722], [0.249, 6.892, 10.316], [10.15, 7.222, 5.442], [4.547, 3.886, 9.376], [7.643, 7.976, 5.52], [10.467, 5.82, 9.086], [6.54, 6.491, 7.318], [8.519, 3.264, 5.15], [5.628, 10.396, 9.644], [10.185, 6.586, 13.0], [5.299, 6.483, 8.33], [2.772, 0.63, 7.121], [4.971, 0.61, 12.06], [8.307, 8.78, 11.036], [7.267, 3.893, 7.372], [9.726, 9.904, 8.591], [1.607, 3.484, 10.681], [4.418, 3.445, 7.821], [9.18, 8.419, 5.946], [9.658, 9.838, 5.27], [4.358, 3.107, 6.251], [4.987, 6.878, 5.239], [2.139, 1.494, 8.349], [9.813, 6.34, 14.609], [1.559, 10.446, 6.278], [4.471, 8.491, 12.766], [0.732, 6.16, 6.01], [6.57, 6.749, 5.729], [4.933, 7.975, 9.047], [3.713, 6.039, 5.902], [9.44, 8.628, 7.565], [3.912, 6.239, 7.506], [5.597, 2.93, 10.116], [4.345, 9.512, 9.159], [4.181, 5.301, 16.526], [8.556, 4.02, 8.327], [9.779, 0.637, 7.514], [7.197, 4.075, 11.94], [9.772, 8.858, 11.797], [2.232, 6.563, 5.509], [1.428, 1.841, 10.675], [5.297, 5.35, 9.473], [9.731, 4.689, 14.546], [8.276, 3.211, 9.665], [0.267, 7.579, 11.826], [7.074, 5.351, 5.079], [8.817, 5.601, 8.65], [1.35, 3.754, 12.303], [9.993, 3.36, 5.841], [0.603, 4.42, 9.764], [3.044, 10.104, 13.733], [3.708, 4.437, 5.554], [0.615, 10.047, 9.422], [3.584, 1.677, 6.162], [1.762, 8.019, 12.339], [7.146, 3.866, 5.748], [3.125, 3.861, 10.18], [3.082, 10.09, 10.116], [8.546, 9.67, 9.667], [2.922, 8.463, 13.389], [5.812, 2.971, 5.517], [9.178, 2.94, 18.004], [0.666, 6.615, 23.868], [7.67, 6.614, 23.861], [4.169, 10.496, 22.39], [5.918, 2.66, 23.491], [7.669, 10.498, 22.392], [5.918, 4.131, 22.098], [9.421, 6.659, 21.905], [9.418, 2.66, 23.498], [4.097, 2.799, 20.005], [2.433, 1.609, 19.818], [9.253, 8.202, 18.126], [2.343, 6.497, 16.214], [5.92, 6.658, 21.905], [9.419, 4.131, 22.107], [4.236, 4.25, 18.433], [2.961, 7.637, 14.761], [4.15, 5.478, 20.088], [7.699, 9.463, 18.493], [7.669, 5.245, 22.388], [7.665, 3.808, 23.918], [7.709, 2.782, 20.07], [0.669, 5.247, 22.394], [7.63, 4.272, 18.662], [2.803, 2.687, 17.798], [0.705, 5.495, 20.25], [0.506, 4.258, 18.422], [4.223, 9.452, 18.515], [0.462, 3.686, 16.459], [7.632, 8.044, 20.042], [2.415, 1.411, 21.908], [2.418, 9.384, 22.107], [9.4, 1.544, 19.771], [0.641, 0.31, 20.231], [5.793, 5.518, 14.266], [0.667, 10.498, 22.394], [5.92, 1.408, 21.908], [5.911, 6.952, 19.81], [2.415, 6.662, 21.91], [10.053, 2.311, 14.517], [4.169, 5.246, 22.389], [2.625, 7.968, 17.792], [4.17, 6.612, 23.864], [0.7, 2.76, 19.708], [9.418, 9.382, 22.102], [4.169, 3.805, 23.916], [4.264, 0.228, 20.223], [5.919, 9.38, 22.101], [5.911, 1.702, 19.825], [7.635, 0.253, 20.227], [7.62, 5.527, 20.283], [0.668, 1.365, 23.869], [2.547, 0.215, 18.382], [9.438, 6.974, 19.779], [2.418, 2.66, 23.494], [1.289, 0.338, 16.244], [7.667, 9.056, 23.918], [0.665, 9.058, 23.919], [2.196, 5.408, 18.155], [9.398, 5.468, 18.416], [2.358, 6.851, 19.733], [2.417, 7.91, 23.495], [4.169, 9.055, 23.918], [0.669, 3.808, 23.921], [7.259, 9.653, 16.455], [7.669, 1.365, 23.868], [5.882, 8.246, 18.143], [4.168, 1.363, 23.863], [2.419, 4.132, 22.105], [9.418, 1.411, 21.911], [5.919, 7.908, 23.491], [9.418, 7.909, 23.491], [2.851, 1.196, 16.428], [5.741, 10.37, 14.376], [9.281, 0.294, 18.244], [6.174, 0.605, 16.068], [8.262, 6.819, 14.729], [0.734, 8.017, 19.799], [0.388, 6.829, 15.716], [5.918, 3.138, 18.306], [7.764, 4.528, 16.446], [2.18, 4.974, 14.741], [0.59, 9.534, 18.115], [4.084, 8.019, 19.986], [5.936, 0.42, 18.209], [1.009, 3.503, 14.197], [4.277, 4.008, 14.793], [7.35, 6.003, 12.715], [6.508, 6.374, 16.098], [9.058, 3.173, 15.989], [7.311, 1.48, 11.202], [6.065, 5.64, 18.249], [2.424, 2.382, 14.777], [4.804, 2.156, 15.826], [4.17, 10.273, 16.521], [7.661, 1.835, 15.871]]}, "structure_after_r2SCAN": {"cell_angstrom": [10.5, 10.5, 29.0], "elements": "Si Si Si Si O Si O O O O O O O O Si O Si O O O O Si Si O Si O Si Si O Si O Si O O Si O O Si Si O Si O O O Si O Si O O O O O O O O Si O O O Si O O O O O O Si O O O Si O O O O Hf Hf Hf O O Hf O Hf O Hf O O Hf O O Hf Hf O O Hf Hf O O Hf Hf O O O O Hf O O Hf O Hf O O Hf O O O O O O O Hf O O O O Hf Hf O O O O O Hf Hf O O O O O O O O Hf Hf Nb O O Nb O O O O O O Y O O Nb Y Y Y Nb O O O O O O", "tags": "101101010100101010011001100100000010100100011100110111110010110101011110122222222111122111122121111111221112212121212212111211212211122212122222111111111111111111111111", "positions_angstrom": [[6.2, 0.294, 11.013], [0.029, 0.477, 6.07], [4.499, 9.982, 12.989], [1.826, 0.573, 9.692], [0.359, 4.674, 5.431], [7.121, 2.982, 10.743], [9.82, 3.483, 7.453], [6.949, 9.518, 11.664], [0.684, 6.24, 7.64], [7.722, 7.247, 10.84], [0.181, 1.954, 5.418], [3.672, 9.9, 7.722], [0.179, 6.9, 10.236], [10.15, 7.222, 5.442], [4.553, 3.879, 9.367], [7.643, 7.976, 5.52], [10.453, 5.809, 9.045], [6.54, 6.491, 7.318], [8.519, 3.264, 5.15], [5.614, 10.43, 9.539], [10.019, 6.501, 12.84], [5.299, 6.483, 8.33], [2.772, 0.63, 7.121], [4.863, 0.608, 11.906], [8.19, 8.768, 10.924], [7.267, 3.893, 7.372], [9.726, 9.904, 8.591], [1.585, 3.469, 10.583], [4.418, 3.445, 7.821], [9.18, 8.419, 5.946], [9.658, 9.838, 5.27], [4.358, 3.107, 6.251], [4.987, 6.878, 5.239], [2.139, 1.494, 8.349], [9.599, 6.197, 14.408], [1.559, 10.446, 6.278], [4.282, 8.421, 12.456], [0.732, 6.16, 6.01], [6.57, 6.749, 5.729], [4.927, 7.968, 9.05], [3.713, 6.039, 5.902], [9.44, 8.628, 7.565], [3.912, 6.239, 7.506], [5.607, 2.93, 10.114], [4.335, 9.498, 9.142], [4.006, 5.052, 16.192], [8.556, 4.02, 8.327], [9.779, 0.637, 7.514], [7.25, 4.046, 11.903], [9.615, 8.815, 11.742], [2.232, 6.563, 5.509], [1.422, 1.824, 10.645], [5.294, 5.349, 9.478], [9.541, 4.556, 14.325], [8.292, 3.168, 9.64], [0.11, 7.543, 11.74], [7.074, 5.351, 5.079], [8.817, 5.601, 8.65], [1.25, 3.778, 12.15], [9.993, 3.36, 5.841], [0.612, 4.407, 9.659], [2.947, 10.022, 13.573], [3.708, 4.437, 5.554], [0.608, 10.027, 9.425], [3.584, 1.677, 6.162], [1.59, 7.998, 12.228], [7.146, 3.866, 5.748], [3.132, 3.839, 10.166], [3.071, 10.064, 10.101], [8.499, 9.721, 9.619], [2.796, 8.381, 13.212], [5.812, 2.971, 5.517], [8.969, 2.666, 17.62], [0.443, 6.308, 23.468], [7.447, 6.308, 23.461], [3.946, 10.189, 21.99], [5.696, 2.354, 23.091], [7.446, 10.191, 21.992], [5.696, 3.824, 21.698], [9.198, 6.353, 21.505], [9.195, 2.353, 23.098], [3.871, 2.505, 19.628], [2.215, 1.303, 19.414], [9.027, 7.903, 17.744], [2.172, 6.274, 15.896], [5.697, 6.352, 21.505], [9.196, 3.825, 21.707], [4.013, 3.948, 18.063], [2.888, 7.498, 14.538], [3.917, 5.18, 19.711], [7.497, 9.177, 18.113], [7.446, 4.939, 21.988], [7.442, 3.501, 23.518], [7.494, 2.484, 19.678], [0.446, 4.941, 21.994], [7.405, 3.974, 18.284], [2.61, 2.391, 17.395], [0.487, 5.195, 19.855], [0.294, 3.983, 18.055], [3.997, 9.163, 18.134], [0.264, 3.396, 16.097], [7.404, 7.752, 19.655], [2.192, 1.105, 21.508], [2.195, 9.077, 21.707], [9.196, 1.244, 19.373], [0.427, 0.008, 19.826], [5.509, 5.418, 13.943], [0.444, 10.191, 21.994], [5.698, 1.102, 21.508], [5.692, 6.668, 19.434], [2.192, 6.356, 21.51], [9.783, 2.164, 14.113], [3.946, 4.94, 21.989], [2.446, 7.72, 17.465], [3.948, 6.306, 23.464], [0.49, 2.46, 19.303], [9.195, 9.076, 21.702], [3.947, 3.499, 23.516], [4.031, -0.063, 19.83], [5.697, 9.074, 21.701], [5.693, 1.419, 19.448], [7.43, -0.042, 19.836], [7.416, 5.232, 19.892], [0.445, 1.059, 23.469], [2.328, -0.074, 17.968], [9.214, 6.676, 19.385], [2.196, 2.353, 23.094], [1.122, 0.001, 15.8], [7.444, 8.75, 23.518], [0.443, 8.751, 23.519], [1.981, 5.139, 17.773], [9.182, 5.181, 18.019], [2.151, 6.572, 19.364], [2.194, 7.604, 23.095], [3.946, 8.748, 23.518], [0.446, 3.502, 23.521], [7.082, 9.409, 16.104], [7.446, 1.059, 23.468], [5.66, 7.941, 17.731], [3.945, 1.057, 23.463], [2.196, 3.826, 21.705], [9.195, 1.104, 21.511], [5.696, 7.602, 23.091], [9.195, 7.603, 23.091], [2.658, 0.891, 16.008], [5.657, 10.1, 14.082], [9.084, 0.002, 17.844], [5.994, 0.375, 15.762], [8.041, 6.663, 14.514], [0.515, 7.713, 19.39], [0.208, 6.69, 15.492], [5.69, 2.839, 17.92], [7.501, 4.288, 16.086], [1.994, 4.788, 14.503], [0.376, 9.214, 17.685], [3.884, 7.732, 19.626], [5.731, 0.136, 17.856], [0.785, 3.323, 13.966], [4.07, 3.805, 14.425], [7.082, 6.024, 12.494], [6.222, 6.183, 15.83], [8.814, 2.973, 15.62], [7.285, 1.45, 11.196], [5.842, 5.338, 17.908], [2.191, 2.175, 14.45], [4.592, 1.879, 15.385], [4.007, 10.0, 16.164], [7.451, 1.617, 15.534]]}, "run_times": ["melt and quench of 2 cells with the learned potential PET-MAD, 64 runs (168 atoms): 2,430 to 6,181 s each on 4 vCPUs (AMD EPYC, Intel Xeon).", "r²SCAN relaxation, 128 runs (168 atoms): 105 to 1,023 s each on 16 vCPUs (AMD EPYC, Intel Xeon).", "HSE06 single point, 4 runs (168 atoms): 433 to 1,474 s each on 16 vCPUs (AMD EPYC, Intel Xeon)."]}